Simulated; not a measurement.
{"material": "amorphous La₀.₈Ta₀.₂O₁.₇ on Si", "family": "amorphous insulators on silicon, germanium and other cubic channels", "design": {"channel": "Si", "host": "La", "guest": "Ta", "share": 0.2, "nitrogen": 0}, "what": "one periodic stack of amorphous La₀.₈Ta₀.₂O₁.₇ and Si(001), with two interfaces", "formula": "La32Ta8O84Si88", "method": "A stack is periodic, with two abrupt interfaces on Si(001), and has no native oxide, interlayer, hydrogen or fixed charge. The insulator has just enough extra anions to take the electrons of the faces' cut bonds. The insulator was melted and quenched between the faces by the learned potential PET-MAD, with every mass set to 25 u, under restraints that keep the channel whole, its back bonds free of anions, the anions apart and the film unpolarised. Then r²SCAN relaxed it for up to about eight steps at one k-point, with the channel's inner planes held, and lined up the two sides by the potentials at their atoms. The insulator's edges are medians over 6 cells of the glass alone, which PET-MAD quenched and r²SCAN relaxed. They are from PBE0 with 1/ε∞ of exact exchange, in one snapshot of PET-MAD's zero-point and 300 K vibrations. The channel's edges are HSE06's at r²SCAN's lattice, with the valence edge raised as spin–orbit coupling raises r²SCAN's. The code is our DFT code, but for the channel's lattice and spin–orbit shift and the glass's ε∞, which are VASP's.", "check_against_measurements": {"summary": "This method failed its check, against internal photoemission from one group on 12 channels and photoemission from seven groups on silicon. Between channels, a change in the insulator's conduction edge over the channel's valence edge was 0.68 eV off (root mean square), where 0.5 was allowed and predicting no change gives 0.70. A change of insulator was 0.69 eV off for electrons, against 0.64, and 0.87 for holes, against 0.92. Without silica, both were about twice as far off as predicting no change. Against internal photoemission, the conduction edges of insulators other than silica lay 0.5 eV too low on silicon, on average, and 0.5 eV too high on germanium. Barriers for holes were 0.7 eV too high on average, and Al₂O₃'s and HfO₂'s on silicon 0.9 to 2.3 eV too high. Nine of the alloy channels weren't compared, SiGe among them. The channel's gap, which the barrier for electrons subtracts, is unchecked, as are the density, the permittivity and the bonds.", "properties": {}}, "caveats": ["The potential feels no long-range field, and it sets where the ions near the interface end up, and so the interface's dipole. Melting eight pairs again in r²SCAN moved their mean barriers by up to 0.7 eV, and the standard errors leave that out.", "A stack has a gap if r²SCAN gives it over 0.3 eV at its one k-point. The others are averaged in, and the mean is unsound if they are the majority.", "By our own rule, a cell is partly crystallised if its cations' strongest Bragg peak is over half a perfect crystal's. Glassy ones have 0.15 to 0.4 of it, and some lie between.", "The hybrid's gaps of these glasses can miss those of real films by about 2 eV either way. Silica's is 9.9 eV against a measured 8.9 (Afanas'ev and Stesmans, 2000)."], "against_photoemission": "This very pair wasn't compared. In the check's AlLaO₃ on Si, the insulator's conduction edge over the channel's valence edge is within 0.1 eV of one group's measured value, and the barrier for holes is 0.36 eV above what follows from that group's gap of the insulator. In the check's LaLuO₃ on Si, the insulator's conduction edge over the channel's valence edge is 0.12 eV below one group's measured value, and the barrier for holes is 0.21 eV above what follows from that group's gap of the insulator. In the check's LaScO₃ on Si, the insulator's conduction edge over the channel's valence edge is 0.18 eV below one group's measured value, and the barrier for holes is within 0.1 eV of what follows from that group's gap of the insulator. This design may miss by another amount.", "this_stack": {"electron_barrier_ev": 2.314, "hole_barrier_ev": 2.056, "r2scan_gap_at_one_k_point_ev": 1.149}, "mean_of_all_stacks": {"electron_barrier_ev": 2.065, "hole_barrier_ev": 2.306, "percent_with_a_gap": 90.0}, "partly_crystallised": false, "strongest_bragg_peak_of_the_cations": 0.276, "mean_atom_of_the_channel_faces": {"bonds_to_insulator_anions": 2.0, "bonds_to_insulator_cations": 0.0, "bonds_along_the_face": 0.0, "share_with_under_four_bonds": 0.0}, "largest_force_left_ev_angstrom": 0.396, "quench_ps": 13.8, "structure_from_learned_potential": {"lattice_angstrom": [[10.88, 0.0, 0.0], [0.0, 10.88, 0.0], [0.0, 0.0, 32.736]], "sites_fractional": [["Si", 0.0305, 0.0175, 0.4196], ["Si", 0.2313, 0.2349, 0.4227], ["Si", 0.0397, 0.5216, 0.418], ["Si", 0.2462, 0.7332, 0.4146], ["Si", 0.5187, 0.0105, 0.4137], ["Si", 0.7367, 0.2162, 0.4102], ["Si", 0.5321, 0.512, 0.4179], ["Si", 0.7324, 0.7332, 0.4133], ["Si", 0.1326, 0.3724, 0.3765], ["Si", 0.3725, 0.1281, 0.3779], ["Si", 0.1318, 0.8751, 0.3757], ["Si", 0.3813, 0.6142, 0.3761], ["Si", 0.6331, 0.3735, 0.3734], ["Si", 0.8857, 0.113, 0.3736], ["Si", 0.6217, 0.8684, 0.3718], ["Si", 0.883, 0.6218, 0.3763], ["Si", 0.0015, 0.2519, 0.3336], ["Si", 0.2528, 0.0024, 0.3336], ["Si", 0.0013, 0.7529, 0.3338], ["Si", 0.2531, 0.4963, 0.3332], ["Si", 0.4982, 0.2505, 0.3338], ["Si", 0.7515, 0.9959, 0.3321], ["Si", 0.4951, 0.745, 0.3321], ["Si", 0.7562, 0.5011, 0.3326], ["Si", 0.125, 0.125, 0.2908], ["Si", 0.375, 0.375, 0.2908], ["Si", 0.125, 0.625, 0.2908], ["Si", 0.375, 0.875, 0.2908], ["Si", 0.625, 0.125, 0.2908], ["Si", 0.875, 0.375, 0.2908], ["Si", 0.625, 0.625, 0.2908], ["Si", 0.875, 0.875, 0.2908], ["Si", 0.0, 0.0, 0.2493], ["Si", 0.25, 0.25, 0.2493], ["Si", 0.0, 0.5, 0.2493], ["Si", 0.25, 0.75, 0.2493], ["Si", 0.5, 0.0, 0.2493], ["Si", 0.75, 0.25, 0.2493], ["Si", 0.5, 0.5, 0.2493], ["Si", 0.75, 0.75, 0.2493], ["Si", 0.125, 0.375, 0.2077], ["Si", 0.375, 0.125, 0.2077], ["Si", 0.125, 0.875, 0.2077], ["Si", 0.375, 0.625, 0.2077], ["Si", 0.625, 0.375, 0.2077], ["Si", 0.875, 0.125, 0.2077], ["Si", 0.625, 0.875, 0.2077], ["Si", 0.875, 0.625, 0.2077], ["Si", 0.0, 0.25, 0.1662], ["Si", 0.25, 0.0, 0.1662], ["Si", 0.0, 0.75, 0.1662], ["Si", 0.25, 0.5, 0.1662], ["Si", 0.5, 0.25, 0.1662], ["Si", 0.75, 0.0, 0.1662], ["Si", 0.5, 0.75, 0.1662], ["Si", 0.75, 0.5, 0.1662], ["Si", 0.125, 0.125, 0.1246], ["Si", 0.375, 0.375, 0.1246], ["Si", 0.125, 0.625, 0.1246], ["Si", 0.375, 0.875, 0.1246], ["Si", 0.625, 0.125, 0.1246], ["Si", 0.875, 0.375, 0.1246], ["Si", 0.625, 0.625, 0.1246], ["Si", 0.875, 0.875, 0.1246], ["Si", 0.0008, 0.9992, 0.0818], ["Si", 0.2517, 0.2495, 0.0819], ["Si", 0.0006, 0.4993, 0.0847], ["Si", 0.251, 0.7476, 0.0831], ["Si", 0.5011, 0.0024, 0.0821], ["Si", 0.7518, 0.25, 0.0839], ["Si", 0.4989, 0.5012, 0.0817], ["Si", 0.7486, 0.7528, 0.0819], ["Si", 0.1231, 0.3768, 0.0422], ["Si", 0.3801, 0.1297, 0.0389], ["Si", 0.1263, 0.8702, 0.0412], ["Si", 0.3734, 0.6257, 0.0386], ["Si", 0.6301, 0.376, 0.0423], ["Si", 0.8789, 0.1315, 0.041], ["Si", 0.6281, 0.8819, 0.0385], ["Si", 0.8784, 0.6241, 0.0435], ["Si", 0.9822, 0.2766, 0.9986], ["Si", 0.2676, 0.9813, 0.0017], ["Si", 0.0167, 0.7259, 0.0005], ["Si", 0.2236, 0.5156, 0.9989], ["Si", 0.5272, 0.2418, 0.998], ["Si", 0.7383, 0.0329, 0.9985], ["Si", 0.4764, 0.7789, 0.9996], ["Si", 0.7721, 0.4853, 0.0021], ["O", 0.6158, 0.6959, 0.7039], ["O", 0.9913, 0.4682, 0.4613], ["La", 0.1792, 0.8227, 0.7056], ["O", 0.9619, 0.8556, 0.6858], ["O", 0.4579, 0.1278, 0.6085], ["Ta", 0.2981, 0.1781, 0.5965], ["La", 0.7372, 0.772, 0.9298], ["O", 0.3559, 0.9438, 0.8547], ["O", 0.1193, 0.6114, 0.5295], ["O", 0.9866, 0.8662, 0.5502], ["La", 0.1406, 0.4071, 0.5333], ["O", 0.2022, 0.862, 0.5154], ["O", 0.4254, 0.308, 0.7705], ["O", 0.1314, 0.0546, 0.7028], ["La", 0.1179, 0.7312, 0.5872], ["Ta", 0.9956, 0.757, 0.8379], ["La", 0.0378, 0.4707, 0.9164], ["La", 0.7716, 0.4534, 0.4723], ["O", 0.6355, 0.1402, 0.9836], ["O", 0.3456, 0.0637, 0.5215], ["O", 0.6187, 0.4218, 0.8093], ["O", 0.5278, 0.7285, 0.9565], ["O", 0.9232, 0.6507, 0.6088], ["O", 0.1466, 0.0894, 0.8755], ["O", 0.6563, 0.9323, 0.6493], ["O", 0.1202, 0.2258, 0.5724], ["La", 0.9314, 0.0039, 0.7386], ["O", 0.8866, 0.8509, 0.8799], ["Ta", 0.3619, 0.9011, 0.5002], ["O", 0.4128, 0.5204, 0.6852], ["O", 0.8233, 0.6097, 0.5129], ["O", 0.2739, 0.2932, 0.4658], ["Ta", 0.9342, 0.4788, 0.6196], ["O", 0.8819, 0.1494, 0.531], ["La", 0.3361, 0.7088, 0.8289], ["O", 0.6678, 0.3705, 0.5309], ["O", 0.5183, 0.4433, 0.4615], ["O", 0.9534, 0.7787, 0.9597], ["O", 0.6382, 0.6207, 0.4309], ["O", 0.8794, 0.1616, 0.6918], ["O", 0.2834, 0.5171, 0.7922], ["La", 0.6442, 0.6826, 0.539], ["O", 0.8947, 0.1048, 0.879], ["Ta", 0.126, 0.5148, 0.767], ["La", 0.4602, 0.7073, 0.653], ["La", 0.884, 0.3627, 0.7176], ["O", 0.3831, 0.8486, 0.6974], ["O", 0.6811, 0.3283, 0.7235], ["O", 0.1078, 0.4976, 0.6023], ["O", 0.9786, 0.4425, 0.7872], ["O", 0.647, 0.1608, 0.8595], ["La", 0.7708, 0.5345, 0.8381], ["O", 0.98, 0.9678, 0.4634], ["O", 0.7883, 0.2466, 0.4554], ["Ta", 0.7598, 0.2396, 0.5575], ["La", 0.0866, 0.0405, 0.5319], ["O", 0.8748, 0.3812, 0.9839], ["O", 0.3719, 0.881, 0.9879], ["O", 0.6258, 0.7173, 0.6038], ["O", 0.8046, 0.0016, 0.9553], ["La", 0.4671, 0.2623, 0.5043], ["O", 0.3398, 0.3144, 0.5574], ["O", 0.261, 0.8911, 0.7822], ["O", 0.4962, 0.0996, 0.7255], ["O", 0.7334, 0.1712, 0.6082], ["La", 0.3708, 0.3634, 0.8343], ["Ta", 0.1928, 0.9858, 0.826], ["La", 0.2603, 0.2235, 0.9276], ["La", 0.53, 0.5153, 0.744], ["O", 0.9703, 0.6143, 0.8697], ["O", 0.0341, 0.2409, 0.9533], ["O", 0.2051, 0.0362, 0.961], ["O", 0.2574, 0.4505, 0.9556], ["O", 0.3245, 0.7983, 0.4504], ["O", 0.6343, 0.1325, 0.5319], ["O", 0.453, 0.8179, 0.5387], ["La", 0.7861, 0.7514, 0.6601], ["O", 0.8759, 0.3708, 0.8805], ["O", 0.4935, 0.9691, 0.461], ["O", 0.0113, 0.3586, 0.6576], ["O", 0.6293, 0.1135, 0.4233], ["O", 0.4832, 0.3075, 0.9561], ["O", 0.6603, 0.6244, 0.8868], ["La", 0.7635, 0.2153, 0.9147], ["O", 0.8478, 0.7534, 0.8074], ["O", 0.5604, 0.0031, 0.8095], ["O", 0.7263, 0.9865, 0.739], ["O", 0.609, 0.9345, 0.8925], ["La", 0.9844, 0.7364, 0.493], ["O", 0.1336, 0.6389, 0.4314], ["La", 0.7593, 0.0071, 0.4848], ["O", 0.1116, 0.605, 0.7187], ["La", 0.0425, 0.1412, 0.6452], ["O", 0.7867, 0.8042, 0.4522], ["O", 0.8761, 0.3782, 0.5768], ["O", 0.1642, 0.3549, 0.8767], ["La", 0.5035, 0.5315, 0.9301], ["O", 0.208, 0.0267, 0.6002], ["O", 0.8568, 0.1656, 0.7905], ["La", 0.6273, 0.215, 0.7808], ["La", 0.2175, 0.4723, 0.6666], ["O", 0.4102, 0.1811, 0.8782], ["O", 0.0182, 0.9477, 0.81], ["O", 0.13, 0.1251, 0.4338], ["La", 0.3003, 0.1756, 0.7309], ["O", 0.8263, 0.5071, 0.6645], ["O", 0.1133, 0.6151, 0.9842], ["O", 0.7155, 0.5483, 0.9621], ["O", 0.1397, 0.8364, 0.8651], ["La", 0.6593, 0.1227, 0.6796], ["La", 0.5863, 0.9695, 0.5849], ["La", 0.7876, 0.9796, 0.8317], ["O", 0.2367, 0.6963, 0.6462], ["La", 0.01, 0.2385, 0.8354], ["O", 0.1658, 0.3726, 0.7343], ["La", 0.0226, 0.9709, 0.9204], ["La", 0.5369, 0.8753, 0.7452], ["O", 0.4881, 0.6937, 0.7839], ["Ta", 0.5054, 0.0359, 0.8628], ["O", 0.2547, 0.2448, 0.6475], ["O", 0.3961, 0.5429, 0.8721], ["O", 0.2011, 0.1413, 0.7984], ["O", 0.1063, 0.6765, 0.7999], ["O", 0.7065, 0.8782, 0.5345]]}, "structure_after_r2scan": {"lattice_angstrom": [[10.88, 0.0, 0.0], [0.0, 10.88, 0.0], [0.0, 0.0, 32.736]], "sites_fractional": [["Si", 0.0197, 0.0248, 0.4169], ["Si", 0.2206, 0.2404, 0.42], ["Si", 0.0354, 0.525, 0.4162], ["Si", 0.2485, 0.7323, 0.4133], ["Si", 0.5147, 0.0181, 0.4134], ["Si", 0.7367, 0.218, 0.4104], ["Si", 0.5274, 0.5106, 0.4153], ["Si", 0.7251, 0.7348, 0.4142], ["Si", 0.1255, 0.3761, 0.374], ["Si", 0.3687, 0.1333, 0.3775], ["Si", 0.1297, 0.8776, 0.3766], ["Si", 0.3792, 0.6147, 0.3739], ["Si", 0.632, 0.3731, 0.3726], ["Si", 0.8801, 0.1174, 0.371], ["Si", 0.6166, 0.8715, 0.3725], ["Si", 0.8798, 0.6287, 0.3764], ["Si", 0.9995, 0.2521, 0.3318], ["Si", 0.2517, 0.0025, 0.3336], ["Si", 0.0024, 0.7546, 0.3335], ["Si", 0.2517, 0.4964, 0.3318], ["Si", 0.498, 0.2504, 0.3331], ["Si", 0.7484, 0.9945, 0.3316], ["Si", 0.4954, 0.7459, 0.3315], ["Si", 0.7564, 0.5022, 0.3326], ["Si", 0.125, 0.125, 0.2908], ["Si", 0.375, 0.375, 0.2908], ["Si", 0.125, 0.625, 0.2908], ["Si", 0.375, 0.875, 0.2908], ["Si", 0.625, 0.125, 0.2908], ["Si", 0.875, 0.375, 0.2908], ["Si", 0.625, 0.625, 0.2908], ["Si", 0.875, 0.875, 0.2908], ["Si", 0.0, 0.0, 0.2493], ["Si", 0.25, 0.25, 0.2493], ["Si", 0.0, 0.5, 0.2493], ["Si", 0.25, 0.75, 0.2493], ["Si", 0.5, 0.0, 0.2493], ["Si", 0.75, 0.25, 0.2493], ["Si", 0.5, 0.5, 0.2493], ["Si", 0.75, 0.75, 0.2493], ["Si", 0.125, 0.375, 0.2077], ["Si", 0.375, 0.125, 0.2077], ["Si", 0.125, 0.875, 0.2077], ["Si", 0.375, 0.625, 0.2077], ["Si", 0.625, 0.375, 0.2077], ["Si", 0.875, 0.125, 0.2077], ["Si", 0.625, 0.875, 0.2077], ["Si", 0.875, 0.625, 0.2077], ["Si", 0.0, 0.25, 0.1662], ["Si", 0.25, 0.0, 0.1662], ["Si", 0.0, 0.75, 0.1662], ["Si", 0.25, 0.5, 0.1662], ["Si", 0.5, 0.25, 0.1662], ["Si", 0.75, 0.0, 0.1662], ["Si", 0.5, 0.75, 0.1662], ["Si", 0.75, 0.5, 0.1662], ["Si", 0.125, 0.125, 0.1246], ["Si", 0.375, 0.375, 0.1246], ["Si", 0.125, 0.625, 0.1246], ["Si", 0.375, 0.875, 0.1246], ["Si", 0.625, 0.125, 0.1246], ["Si", 0.875, 0.375, 0.1246], ["Si", 0.625, 0.625, 0.1246], ["Si", 0.875, 0.875, 0.1246], ["Si", 0.0001, 0.9988, 0.0825], ["Si", 0.2501, 0.25, 0.0821], ["Si", 0.9994, 0.4997, 0.0849], ["Si", 0.2484, 0.7485, 0.0835], ["Si", 0.4985, 0.0034, 0.0821], ["Si", 0.7492, 0.2517, 0.0845], ["Si", 0.4966, 0.5026, 0.0823], ["Si", 0.7473, 0.7529, 0.0825], ["Si", 0.1189, 0.3742, 0.0425], ["Si", 0.3745, 0.1292, 0.0385], ["Si", 0.1209, 0.8676, 0.0414], ["Si", 0.3678, 0.6244, 0.0397], ["Si", 0.6252, 0.3769, 0.043], ["Si", 0.873, 0.1273, 0.0428], ["Si", 0.6218, 0.877, 0.0396], ["Si", 0.8754, 0.6239, 0.0442], ["Si", 0.9719, 0.2726, 0.0008], ["Si", 0.2613, 0.9776, 0.002], ["Si", 0.0131, 0.7214, 0.0001], ["Si", 0.2206, 0.5132, 0.9996], ["Si", 0.5261, 0.2404, 0.9987], ["Si", 0.7323, 0.026, 0.0009], ["Si", 0.4688, 0.7757, 0.0001], ["Si", 0.767, 0.4867, 0.003], ["O", 0.5677, 0.6965, 0.7066], ["O", 0.9901, 0.4729, 0.46], ["La", 0.1404, 0.8219, 0.7068], ["O", 0.9305, 0.8582, 0.6829], ["O", 0.4095, 0.1347, 0.601], ["Ta", 0.2578, 0.2032, 0.5887], ["La", 0.7255, 0.7662, 0.9298], ["O", 0.3352, 0.944, 0.8541], ["O", 0.1086, 0.6365, 0.5322], ["O", 0.9633, 0.8728, 0.542], ["La", 0.1399, 0.4341, 0.5217], ["O", 0.1722, 0.8838, 0.4966], ["O", 0.4039, 0.3078, 0.777], ["O", 0.0992, 0.0633, 0.7034], ["La", 0.05, 0.735, 0.5913], ["Ta", 0.9783, 0.7597, 0.8373], ["La", 0.9973, 0.4692, 0.9183], ["La", 0.7608, 0.4539, 0.4738], ["O", 0.6316, 0.1343, 0.9868], ["O", 0.3144, 0.0757, 0.5166], ["O", 0.6515, 0.4352, 0.7886], ["O", 0.5189, 0.7212, 0.9574], ["O", 0.8467, 0.653, 0.6054], ["O", 0.1185, 0.0891, 0.8779], ["O", 0.5975, 0.9243, 0.6507], ["O", 0.1041, 0.2555, 0.5544], ["La", 0.8992, 0.0055, 0.7382], ["O", 0.868, 0.8476, 0.8803], ["Ta", 0.3404, 0.9123, 0.4958], ["O", 0.3683, 0.5262, 0.6857], ["O", 0.8283, 0.6037, 0.5129], ["O", 0.2591, 0.308, 0.462], ["Ta", 0.8829, 0.4848, 0.6241], ["O", 0.8534, 0.1501, 0.5351], ["La", 0.3076, 0.6984, 0.8332], ["O", 0.646, 0.3667, 0.5286], ["O", 0.5084, 0.4403, 0.4581], ["O", 0.9459, 0.7697, 0.9593], ["O", 0.6339, 0.6175, 0.4283], ["O", 0.8456, 0.1608, 0.6931], ["O", 0.2511, 0.5138, 0.7951], ["La", 0.6631, 0.679, 0.5485], ["O", 0.8587, 0.1002, 0.8793], ["Ta", 0.0976, 0.5128, 0.7672], ["La", 0.4162, 0.7113, 0.6531], ["La", 0.8328, 0.3688, 0.7217], ["O", 0.341, 0.8528, 0.698], ["O", 0.6386, 0.3112, 0.7148], ["O", 0.0472, 0.5155, 0.6055], ["O", 0.9523, 0.443, 0.7893], ["O", 0.5986, 0.1882, 0.8572], ["La", 0.7586, 0.5384, 0.8343], ["O", 0.9544, 0.9809, 0.4589], ["O", 0.7945, 0.2512, 0.4543], ["Ta", 0.724, 0.2329, 0.5594], ["La", 0.0672, 0.0563, 0.5247], ["O", 0.8694, 0.3809, 0.9865], ["O", 0.3674, 0.88, 0.9875], ["O", 0.5866, 0.7059, 0.6095], ["O", 0.7933, 0.9894, 0.9576], ["La", 0.4502, 0.2654, 0.5016], ["O", 0.3261, 0.3385, 0.5531], ["O", 0.2396, 0.9217, 0.7795], ["O", 0.4621, 0.0991, 0.7282], ["O", 0.6862, 0.1512, 0.6076], ["La", 0.316, 0.35, 0.8375], ["Ta", 0.1713, 0.9898, 0.8276], ["La", 0.2334, 0.2231, 0.9317], ["La", 0.4894, 0.5194, 0.7447], ["O", 0.9557, 0.6148, 0.8688], ["O", 0.0187, 0.2319, 0.9556], ["O", 0.1917, 0.0297, 0.9621], ["O", 0.2664, 0.4457, 0.9582], ["O", 0.3346, 0.7891, 0.4485], ["O", 0.6047, 0.1291, 0.53], ["O", 0.4118, 0.8346, 0.5393], ["La", 0.7382, 0.7558, 0.6659], ["O", 0.8424, 0.3692, 0.8826], ["O", 0.4797, 0.9815, 0.4603], ["O", 0.9655, 0.3656, 0.6613], ["O", 0.6292, 0.1157, 0.4241], ["O", 0.5001, 0.3031, 0.9545], ["O", 0.6444, 0.6236, 0.8862], ["La", 0.7195, 0.208, 0.9135], ["O", 0.8285, 0.7554, 0.8071], ["O", 0.5416, 0.0041, 0.8109], ["O", 0.6963, 0.9709, 0.7369], ["O", 0.5959, 0.9592, 0.8943], ["La", 0.9842, 0.7466, 0.4871], ["O", 0.1365, 0.6361, 0.4301], ["La", 0.7427, 0.0019, 0.4887], ["O", 0.076, 0.6055, 0.7197], ["La", 0.012, 0.1517, 0.6475], ["O", 0.7708, 0.8018, 0.4551], ["O", 0.8089, 0.3722, 0.589], ["O", 0.1263, 0.3546, 0.8807], ["La", 0.4953, 0.5232, 0.9284], ["O", 0.152, 0.059, 0.5947], ["O", 0.8257, 0.1582, 0.7907], ["La", 0.5981, 0.2146, 0.7794], ["La", 0.173, 0.4788, 0.6666], ["O", 0.3737, 0.1758, 0.8823], ["O", 0.9978, 0.9494, 0.8109], ["O", 0.1206, 0.1303, 0.432], ["La", 0.2684, 0.1676, 0.7371], ["O", 0.7965, 0.5294, 0.6731], ["O", 0.1106, 0.6113, 0.9841], ["O", 0.7177, 0.5491, 0.9617], ["O", 0.1232, 0.8369, 0.8643], ["La", 0.6277, 0.1176, 0.6791], ["La", 0.5413, 0.9712, 0.584], ["La", 0.7611, 0.9687, 0.8314], ["O", 0.1897, 0.7062, 0.6461], ["La", 0.9746, 0.2338, 0.8375], ["O", 0.1427, 0.373, 0.7351], ["La", 0.9995, 0.972, 0.9218], ["La", 0.494, 0.8781, 0.7464], ["O", 0.4497, 0.6959, 0.7865], ["Ta", 0.4801, 0.0426, 0.8634], ["O", 0.2107, 0.2688, 0.6391], ["O", 0.3796, 0.5284, 0.8719], ["O", 0.1762, 0.1565, 0.8044], ["O", 0.0867, 0.6835, 0.7981], ["O", 0.682, 0.8798, 0.5394]]}, "definitions": "The barrier for holes is the channel's valence edge less the insulator's, and that for electrons is the insulator's conduction edge less the channel's. By our own rule, the glass's valence edge passes over one filled level for every 20 anions, which in oxides usually puts it 0.2 to 0.7 eV under the highest, and with nitrogen can put it further. Its conduction edge passes over up to as many empty levels that are spread over fewer than ten atoms.", "run_times": ["r²SCAN and HSE06 on the channel's crystal in our DFT code (8 atoms): 26 s on 16 vCPUs (Intel Xeon).", "melt, quench and vibrations of the glass with PET-MAD, 6 runs (92 atoms): 777 to 932 s each on 4 vCPUs (Intel Xeon).", "r²SCAN relaxation of the glass in our DFT code, 6 runs (92 atoms): 192 to 1,017 s each on 16 vCPUs (AMD EPYC, Intel Xeon).", "levels of the glass in our DFT code, once with HSE06 and twice with dielectric-dependent PBE0, 6 runs (92 atoms): 218 to 322 s each on 16 vCPUs (AMD EPYC).", "melt and quench of the insulator on the channel with PET-MAD, 10 runs (212 atoms): 1,022 to 1,381 s each on 16 vCPUs (AMD EPYC).", "r²SCAN relaxation of the stack in our DFT code, 10 runs (212 atoms): 130 to 277 s each on 16 vCPUs (AMD EPYC, Intel Xeon)."]}